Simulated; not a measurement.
{"series": "on several surfaces: first GaEt₃ binds at X–H and loses Et as C₂H₆; and in this step H₂O replaces the grafted group's Et with OH, releasing C₂H₆", "what_changes": "the surface", "about": "These values are gathered from the members' own records, and the series may have further members that aren't given here. A pair of members is compared in the methods that have both. The methods disagree on it if two put it in opposite orders, each by more than any stated margin, and it's otherwise too close to tell if one is within that margin. Signs are counted likewise. A percentage is null where the mean size is within the margin. Agreement between methods doesn't show that they're right.", "quantities": [{"quantity": "the barrier from the lowest earlier minimum on the surface to the saddle, in eV", "methods_and_checks": [{"for": ["amorphous InGaZnO₄ with 6.9 OH per nm²", "hydroxylated bixbyite In₂O₃(111), with 3.4 bridging OH per nm²", "hydroxylated monoclinic HfO₂(-111), with 2.3 terminal OH and 2.3 bridging OH per nm²", "hydroxylated rutile SnO₂(110), with 4.7 terminal OH and 4.7 bridging OH per nm²", "hydroxylated wurtzite ZnO(0001), with 5.6 bridging OH per nm²", "hydroxylated β-Ga₂O₃(010), with 5.8 terminal OH and 5.8 bridging OH per nm²"], "about": "Plane-wave PAW DFT on slabs in the DFT code, with no zero-point terms. A learned potential proposed the structures, r²SCAN+rVV10 converged them, and any other method is a single point on those. This sort of step missed our check against measurements. Against 4 measured apparent activation energies, of silanes with silica's OH and of water with Al–CH₃, with zero-point terms added, r²SCAN+rVV10 was off by 0.27 eV on average (31% of their mean size), and too low in 2. On the same structures the error was 0.26 eV (30%) in HSE06-D3(BJ), 0.28 eV (33%) in rev-vdW-DF2, 0.48 eV (56%) in RPBE. Of 5 differences over 0.3 eV between those cases, r²SCAN+rVV10 had the right sign in 3, and was off by 0.45 eV (55%) on average. One reference was measured in supercritical CO₂, and one is our slope through two measured rates. No barrier of a metal precursor, or on a nitride, was checked. As a rough test of energies, one molecule's ligand exchanges in r²SCAN+rVV10 released this share of a whole cycle's measured heat, which includes the film's condensation: 72% for Al₂O₃. RPBE has no dispersion term, so can put a state that dispersion binds, as it does a large adsorbed molecule, far too high. The methods' agreement is therefore also counted without it."}, {"for": ["α-cristobalite SiO₂(101) with 4.9 single silanols per nm²"], "about": "Plane-wave PAW DFT on slabs in the DFT code, with no zero-point terms. A learned potential proposed the structures, r²SCAN+rVV10 converged them, and any other method is a single point on those. This sort of step missed our check against measurements. Against 4 measured apparent activation energies, of silanes with silica's OH and of water with Al–CH₃, with zero-point terms added, r²SCAN+rVV10 was off by 0.27 eV on average (31% of their mean size), and too low in 2. On the same structures the error was 0.26 eV (30%) in HSE06-D3(BJ), 0.28 eV (33%) in rev-vdW-DF2, 0.48 eV (56%) in RPBE. Of 5 differences over 0.3 eV between those cases, r²SCAN+rVV10 had the right sign in 3, and was off by 0.45 eV (55%) on average. One reference was measured in supercritical CO₂, and one is our slope through two measured rates. No barrier of a metal precursor, or on a nitride, was checked. As a rough test of energies, one molecule's ligand exchanges in r²SCAN+rVV10 released this share of a whole cycle's measured heat, which includes the film's condensation: 72% for Al₂O₃. RPBE has no dispersion term, so can put a state that dispersion binds, as it does a large adsorbed molecule, far too high. The methods' agreement is therefore also counted without it. A value “on a cluster” is a hybrid's on the slab, corrected to the named method on a cluster that is cut from it, and so isn't independent of that hybrid's."}], "members": [{"member": "amorphous InGaZnO₄ with 6.9 OH per nm²", "note": "Its own record lists a doubt. It lies at whichever site of one amorphous patch its own search chose, so a difference from another member can be that of their sites.", "r²SCAN+rVV10": 1.25, "HSE06-D3(BJ)": 1.35, "rev-vdW-DF2": 1.2, "RPBE": 1.17, "ωB97M-V": 1.46}, {"member": "hydroxylated bixbyite In₂O₃(111), with 3.4 bridging OH per nm²", "note": "Its own record lists a doubt. It counts from the gas bound at another site.", "r²SCAN+rVV10": 1.3, "HSE06-D3(BJ)": 1.36, "rev-vdW-DF2": 1.23, "RPBE": 1.14, "ωB97M-V": 1.49}, {"member": "hydroxylated monoclinic HfO₂(-111), with 2.3 terminal OH and 2.3 bridging OH per nm²", "note": "Only a later part of the step has a saddle."}, {"member": "hydroxylated rutile SnO₂(110), with 4.7 terminal OH and 4.7 bridging OH per nm²", "r²SCAN+rVV10": 1.24, "HSE06-D3(BJ)": 1.31, "rev-vdW-DF2": 1.28, "RPBE": 1.39}, {"member": "hydroxylated wurtzite ZnO(0001), with 5.6 bridging OH per nm²", "note": "Only a later part of the step has a saddle."}, {"member": "hydroxylated β-Ga₂O₃(010), with 5.8 terminal OH and 5.8 bridging OH per nm²", "note": "Its own record lists a doubt. It counts from the gas bound at another site.", "r²SCAN+rVV10": 1.39, "HSE06-D3(BJ)": 1.48, "rev-vdW-DF2": 1.35, "RPBE": 1.05, "ωB97M-V": 1.56}, {"member": "α-cristobalite SiO₂(101) with 4.9 single silanols per nm²", "r²SCAN+rVV10": 1.14, "CCSD(T) on a cluster": 1.41, "HSE06-D3(BJ)": 1.24, "rev-vdW-DF2": 1.1, "RPBE": 1.21, "ωB97M-V": 1.4}], "agreement": {"margin": 0.03, "all methods but RPBE and CCSD(T) on a cluster": {"on_each_member's_sign": {"agree": 5, "disagree": 0}, "on_each_pair's_order": {"agree": 7, "disagree": 2, "too_close_to_tell": 1}}, "all methods": {"on_each_member's_sign": {"agree": 5, "disagree": 0}, "on_each_pair's_order": {"agree": 1, "disagree": 8, "too_close_to_tell": 1}}, "HSE06-D3(BJ) against r²SCAN+rVV10": {"on_each_member's_sign": {"agree": 5, "disagree": 0}, "on_each_pair's_order": {"agree": 8, "disagree": 0, "too_close_to_tell": 2}, "mean_difference": 0.084, "mean_absolute_difference_as_percent_of_the_mean_size": 6.6, "mean_absolute_difference_in_changes_between_members_as_percent_of_their_mean_size": 19.6}, "rev-vdW-DF2 against r²SCAN+rVV10": {"on_each_member's_sign": {"agree": 5, "disagree": 0}, "on_each_pair's_order": {"agree": 7, "disagree": 1, "too_close_to_tell": 2}, "mean_difference": -0.032, "mean_absolute_difference_as_percent_of_the_mean_size": 3.8, "mean_absolute_difference_in_changes_between_members_as_percent_of_their_mean_size": 41.1}, "ωB97M-V against r²SCAN+rVV10": {"on_each_member's_sign": {"agree": 4, "disagree": 0}, "on_each_pair's_order": {"agree": 5, "disagree": 0, "too_close_to_tell": 1}, "mean_difference": 0.208, "mean_absolute_difference_as_percent_of_the_mean_size": 16.3, "mean_absolute_difference_in_changes_between_members_as_percent_of_their_mean_size": 36.2}, "RPBE against r²SCAN+rVV10": {"on_each_member's_sign": {"agree": 5, "disagree": 0}, "on_each_pair's_order": {"agree": 1, "disagree": 7, "too_close_to_tell": 2}, "mean_difference": -0.072, "mean_absolute_difference_as_percent_of_the_mean_size": 12.7, "mean_absolute_difference_in_changes_between_members_as_percent_of_their_mean_size": 216.1}}}, {"quantity": "the largest rise on the whole way from the reactants to the products, any desorption included, in eV", "methods_and_checks": [{"for": ["amorphous InGaZnO₄ with 6.9 OH per nm²", "hydroxylated bixbyite In₂O₃(111), with 3.4 bridging OH per nm²", "hydroxylated monoclinic HfO₂(-111), with 2.3 terminal OH and 2.3 bridging OH per nm²", "hydroxylated rutile SnO₂(110), with 4.7 terminal OH and 4.7 bridging OH per nm²", "hydroxylated wurtzite ZnO(0001), with 5.6 bridging OH per nm²", "hydroxylated β-Ga₂O₃(010), with 5.8 terminal OH and 5.8 bridging OH per nm²"], "about": "Plane-wave PAW DFT on slabs in the DFT code, with no zero-point terms. A learned potential proposed the structures, r²SCAN+rVV10 converged them, and any other method is a single point on those. This sort of step missed our check against measurements. Against 4 measured apparent activation energies, of silanes with silica's OH and of water with Al–CH₃, with zero-point terms added, r²SCAN+rVV10 was off by 0.27 eV on average (31% of their mean size), and too low in 2. On the same structures the error was 0.26 eV (30%) in HSE06-D3(BJ), 0.28 eV (33%) in rev-vdW-DF2, 0.48 eV (56%) in RPBE. Of 5 differences over 0.3 eV between those cases, r²SCAN+rVV10 had the right sign in 3, and was off by 0.45 eV (55%) on average. One reference was measured in supercritical CO₂, and one is our slope through two measured rates. No barrier of a metal precursor, or on a nitride, was checked. As a rough test of energies, one molecule's ligand exchanges in r²SCAN+rVV10 released this share of a whole cycle's measured heat, which includes the film's condensation: 72% for Al₂O₃. RPBE has no dispersion term, so can put a state that dispersion binds, as it does a large adsorbed molecule, far too high. The methods' agreement is therefore also counted without it."}, {"for": ["α-cristobalite SiO₂(101) with 4.9 single silanols per nm²"], "about": "Plane-wave PAW DFT on slabs in the DFT code, with no zero-point terms. A learned potential proposed the structures, r²SCAN+rVV10 converged them, and any other method is a single point on those. This sort of step missed our check against measurements. Against 4 measured apparent activation energies, of silanes with silica's OH and of water with Al–CH₃, with zero-point terms added, r²SCAN+rVV10 was off by 0.27 eV on average (31% of their mean size), and too low in 2. On the same structures the error was 0.26 eV (30%) in HSE06-D3(BJ), 0.28 eV (33%) in rev-vdW-DF2, 0.48 eV (56%) in RPBE. Of 5 differences over 0.3 eV between those cases, r²SCAN+rVV10 had the right sign in 3, and was off by 0.45 eV (55%) on average. One reference was measured in supercritical CO₂, and one is our slope through two measured rates. No barrier of a metal precursor, or on a nitride, was checked. As a rough test of energies, one molecule's ligand exchanges in r²SCAN+rVV10 released this share of a whole cycle's measured heat, which includes the film's condensation: 72% for Al₂O₃. RPBE has no dispersion term, so can put a state that dispersion binds, as it does a large adsorbed molecule, far too high. The methods' agreement is therefore also counted without it. A value “on a cluster” is a hybrid's on the slab, corrected to the named method on a cluster that is cut from it, and so isn't independent of that hybrid's."}], "members": [{"member": "amorphous InGaZnO₄ with 6.9 OH per nm²", "note": "Its own record lists a doubt. It lies at whichever site of one amorphous patch its own search chose, so a difference from another member can be that of their sites.", "r²SCAN+rVV10": 1.25, "HSE06-D3(BJ)": 1.35, "rev-vdW-DF2": 1.2, "RPBE": 1.17, "ωB97M-V": 1.46}, {"member": "hydroxylated bixbyite In₂O₃(111), with 3.4 bridging OH per nm²", "note": "Its own record lists a doubt. It counts from the gas bound at another site.", "r²SCAN+rVV10": 1.3, "HSE06-D3(BJ)": 1.36, "rev-vdW-DF2": 1.23, "RPBE": 1.14, "ωB97M-V": 1.49}, {"member": "hydroxylated monoclinic HfO₂(-111), with 2.3 terminal OH and 2.3 bridging OH per nm²", "note": "Only a later part of the step has a saddle."}, {"member": "hydroxylated rutile SnO₂(110), with 4.7 terminal OH and 4.7 bridging OH per nm²", "r²SCAN+rVV10": 1.24, "HSE06-D3(BJ)": 1.31, "rev-vdW-DF2": 1.28, "RPBE": 1.39}, {"member": "hydroxylated wurtzite ZnO(0001), with 5.6 bridging OH per nm²", "note": "Only a later part of the step has a saddle."}, {"member": "hydroxylated β-Ga₂O₃(010), with 5.8 terminal OH and 5.8 bridging OH per nm²", "note": "Its own record lists a doubt. It counts from the gas bound at another site.", "r²SCAN+rVV10": 1.39, "HSE06-D3(BJ)": 1.48, "rev-vdW-DF2": 1.35, "RPBE": 1.05, "ωB97M-V": 1.56}, {"member": "α-cristobalite SiO₂(101) with 4.9 single silanols per nm²", "r²SCAN+rVV10": 1.14, "CCSD(T) on a cluster": 1.41, "HSE06-D3(BJ)": 1.24, "rev-vdW-DF2": 1.1, "RPBE": 1.21, "ωB97M-V": 1.4}], "agreement": {"margin": 0.03, "all methods but RPBE and CCSD(T) on a cluster": {"on_each_member's_sign": {"agree": 5, "disagree": 0}, "on_each_pair's_order": {"agree": 7, "disagree": 2, "too_close_to_tell": 1}}, "all methods": {"on_each_member's_sign": {"agree": 5, "disagree": 0}, "on_each_pair's_order": {"agree": 1, "disagree": 8, "too_close_to_tell": 1}}, "HSE06-D3(BJ) against r²SCAN+rVV10": {"on_each_member's_sign": {"agree": 5, "disagree": 0}, "on_each_pair's_order": {"agree": 8, "disagree": 0, "too_close_to_tell": 2}, "mean_difference": 0.084, "mean_absolute_difference_as_percent_of_the_mean_size": 6.6, "mean_absolute_difference_in_changes_between_members_as_percent_of_their_mean_size": 19.6}, "rev-vdW-DF2 against r²SCAN+rVV10": {"on_each_member's_sign": {"agree": 5, "disagree": 0}, "on_each_pair's_order": {"agree": 7, "disagree": 1, "too_close_to_tell": 2}, "mean_difference": -0.032, "mean_absolute_difference_as_percent_of_the_mean_size": 3.8, "mean_absolute_difference_in_changes_between_members_as_percent_of_their_mean_size": 41.1}, "ωB97M-V against r²SCAN+rVV10": {"on_each_member's_sign": {"agree": 4, "disagree": 0}, "on_each_pair's_order": {"agree": 5, "disagree": 0, "too_close_to_tell": 1}, "mean_difference": 0.208, "mean_absolute_difference_as_percent_of_the_mean_size": 16.3, "mean_absolute_difference_in_changes_between_members_as_percent_of_their_mean_size": 36.2}, "RPBE against r²SCAN+rVV10": {"on_each_member's_sign": {"agree": 5, "disagree": 0}, "on_each_pair's_order": {"agree": 1, "disagree": 7, "too_close_to_tell": 2}, "mean_difference": -0.072, "mean_absolute_difference_as_percent_of_the_mean_size": 12.7, "mean_absolute_difference_in_changes_between_members_as_percent_of_their_mean_size": 216.1}}}, {"quantity": "the saddle's energy from the gas, in eV", "methods_and_checks": [{"for": ["amorphous InGaZnO₄ with 6.9 OH per nm²", "hydroxylated bixbyite In₂O₃(111), with 3.4 bridging OH per nm²", "hydroxylated monoclinic HfO₂(-111), with 2.3 terminal OH and 2.3 bridging OH per nm²", "hydroxylated rutile SnO₂(110), with 4.7 terminal OH and 4.7 bridging OH per nm²", "hydroxylated wurtzite ZnO(0001), with 5.6 bridging OH per nm²", "hydroxylated β-Ga₂O₃(010), with 5.8 terminal OH and 5.8 bridging OH per nm²"], "about": "Plane-wave PAW DFT on slabs in the DFT code, with no zero-point terms. A learned potential proposed the structures, r²SCAN+rVV10 converged them, and any other method is a single point on those. This sort of step missed our check against measurements. Against 4 measured apparent activation energies, of silanes with silica's OH and of water with Al–CH₃, with zero-point terms added, r²SCAN+rVV10 was off by 0.27 eV on average (31% of their mean size), and too low in 2. On the same structures the error was 0.26 eV (30%) in HSE06-D3(BJ), 0.28 eV (33%) in rev-vdW-DF2, 0.48 eV (56%) in RPBE. Of 5 differences over 0.3 eV between those cases, r²SCAN+rVV10 had the right sign in 3, and was off by 0.45 eV (55%) on average. One reference was measured in supercritical CO₂, and one is our slope through two measured rates. No barrier of a metal precursor, or on a nitride, was checked. As a rough test of energies, one molecule's ligand exchanges in r²SCAN+rVV10 released this share of a whole cycle's measured heat, which includes the film's condensation: 72% for Al₂O₃. RPBE has no dispersion term, so can put a state that dispersion binds, as it does a large adsorbed molecule, far too high. The methods' agreement is therefore also counted without it."}, {"for": ["α-cristobalite SiO₂(101) with 4.9 single silanols per nm²"], "about": "Plane-wave PAW DFT on slabs in the DFT code, with no zero-point terms. A learned potential proposed the structures, r²SCAN+rVV10 converged them, and any other method is a single point on those. This sort of step missed our check against measurements. Against 4 measured apparent activation energies, of silanes with silica's OH and of water with Al–CH₃, with zero-point terms added, r²SCAN+rVV10 was off by 0.27 eV on average (31% of their mean size), and too low in 2. On the same structures the error was 0.26 eV (30%) in HSE06-D3(BJ), 0.28 eV (33%) in rev-vdW-DF2, 0.48 eV (56%) in RPBE. Of 5 differences over 0.3 eV between those cases, r²SCAN+rVV10 had the right sign in 3, and was off by 0.45 eV (55%) on average. One reference was measured in supercritical CO₂, and one is our slope through two measured rates. No barrier of a metal precursor, or on a nitride, was checked. As a rough test of energies, one molecule's ligand exchanges in r²SCAN+rVV10 released this share of a whole cycle's measured heat, which includes the film's condensation: 72% for Al₂O₃. RPBE has no dispersion term, so can put a state that dispersion binds, as it does a large adsorbed molecule, far too high. The methods' agreement is therefore also counted without it. A value “on a cluster” is a hybrid's on the slab, corrected to the named method on a cluster that is cut from it, and so isn't independent of that hybrid's."}], "members": [{"member": "amorphous InGaZnO₄ with 6.9 OH per nm²", "note": "Its own record lists a doubt. It lies at whichever site of one amorphous patch its own search chose, so a difference from another member can be that of their sites.", "r²SCAN+rVV10": 0.36, "HSE06-D3(BJ)": 0.55, "rev-vdW-DF2": 0.48, "RPBE": 0.97, "ωB97M-V": 0.62}, {"member": "hydroxylated bixbyite In₂O₃(111), with 3.4 bridging OH per nm²", "note": "Its own record lists a doubt.", "r²SCAN+rVV10": 0.14, "HSE06-D3(BJ)": 0.32, "rev-vdW-DF2": 0.27, "RPBE": 0.72, "ωB97M-V": 0.4}, {"member": "hydroxylated monoclinic HfO₂(-111), with 2.3 terminal OH and 2.3 bridging OH per nm²", "note": "Only a later part of the step has a saddle."}, {"member": "hydroxylated rutile SnO₂(110), with 4.7 terminal OH and 4.7 bridging OH per nm²", "r²SCAN+rVV10": 0.48, "HSE06-D3(BJ)": 0.58, "rev-vdW-DF2": 0.57, "RPBE": 1.08}, {"member": "hydroxylated wurtzite ZnO(0001), with 5.6 bridging OH per nm²", "note": "Only a later part of the step has a saddle."}, {"member": "hydroxylated β-Ga₂O₃(010), with 5.8 terminal OH and 5.8 bridging OH per nm²", "note": "Its own record lists a doubt.", "r²SCAN+rVV10": 0.46, "HSE06-D3(BJ)": 0.7, "rev-vdW-DF2": 0.63, "RPBE": 0.9, "ωB97M-V": 0.69}, {"member": "α-cristobalite SiO₂(101) with 4.9 single silanols per nm²", "r²SCAN+rVV10": 0.22, "CCSD(T) on a cluster": 0.56, "HSE06-D3(BJ)": 0.34, "rev-vdW-DF2": 0.31, "RPBE": 0.63, "ωB97M-V": 0.56}], "agreement": {"margin": 0.03, "all methods but RPBE and CCSD(T) on a cluster": {"on_each_member's_sign": {"agree": 5, "disagree": 0}, "on_each_pair's_order": {"agree": 7, "disagree": 0, "too_close_to_tell": 3}}, "all methods": {"on_each_member's_sign": {"agree": 5, "disagree": 0}, "on_each_pair's_order": {"agree": 6, "disagree": 3, "too_close_to_tell": 1}}, "HSE06-D3(BJ) against r²SCAN+rVV10": {"on_each_member's_sign": {"agree": 5, "disagree": 0}, "on_each_pair's_order": {"agree": 7, "disagree": 0, "too_close_to_tell": 3}, "mean_difference": 0.166, "mean_absolute_difference_as_percent_of_the_mean_size": 50.0, "mean_absolute_difference_in_changes_between_members_as_percent_of_their_mean_size": 38.0}, "rev-vdW-DF2 against r²SCAN+rVV10": {"on_each_member's_sign": {"agree": 5, "disagree": 0}, "on_each_pair's_order": {"agree": 9, "disagree": 0, "too_close_to_tell": 1}, "mean_difference": 0.12, "mean_absolute_difference_as_percent_of_the_mean_size": 36.1, "mean_absolute_difference_in_changes_between_members_as_percent_of_their_mean_size": 21.7}, "ωB97M-V against r²SCAN+rVV10": {"on_each_member's_sign": {"agree": 4, "disagree": 0}, "on_each_pair's_order": {"agree": 6, "disagree": 0}, "mean_difference": 0.273, "mean_absolute_difference_as_percent_of_the_mean_size": 92.4, "mean_absolute_difference_in_changes_between_members_as_percent_of_their_mean_size": 30.0}, "RPBE against r²SCAN+rVV10": {"on_each_member's_sign": {"agree": 5, "disagree": 0}, "on_each_pair's_order": {"agree": 7, "disagree": 2, "too_close_to_tell": 1}, "mean_difference": 0.528, "mean_absolute_difference_as_percent_of_the_mean_size": 159.0, "mean_absolute_difference_in_changes_between_members_as_percent_of_their_mean_size": 60.9}}}, {"quantity": "the adsorption energy, in eV", "methods_and_checks": [{"for": ["amorphous InGaZnO₄ with 6.9 OH per nm²", "hydroxylated bixbyite In₂O₃(111), with 3.4 bridging OH per nm²", "hydroxylated monoclinic HfO₂(-111), with 2.3 terminal OH and 2.3 bridging OH per nm²", "hydroxylated rutile SnO₂(110), with 4.7 terminal OH and 4.7 bridging OH per nm²", "hydroxylated wurtzite ZnO(0001), with 5.6 bridging OH per nm²", "hydroxylated β-Ga₂O₃(010), with 5.8 terminal OH and 5.8 bridging OH per nm²"], "about": "Plane-wave PAW DFT on slabs in the DFT code, with no zero-point terms. A learned potential proposed the structures, r²SCAN+rVV10 converged them, and any other method is a single point on those. This sort of step missed our check against measurements. Against 4 measured apparent activation energies, of silanes with silica's OH and of water with Al–CH₃, with zero-point terms added, r²SCAN+rVV10 was off by 0.27 eV on average (31% of their mean size), and too low in 2. On the same structures the error was 0.26 eV (30%) in HSE06-D3(BJ), 0.28 eV (33%) in rev-vdW-DF2, 0.48 eV (56%) in RPBE. Of 5 differences over 0.3 eV between those cases, r²SCAN+rVV10 had the right sign in 3, and was off by 0.45 eV (55%) on average. One reference was measured in supercritical CO₂, and one is our slope through two measured rates. No barrier of a metal precursor, or on a nitride, was checked. As a rough test of energies, one molecule's ligand exchanges in r²SCAN+rVV10 released this share of a whole cycle's measured heat, which includes the film's condensation: 72% for Al₂O₃. RPBE has no dispersion term, so can put a state that dispersion binds, as it does a large adsorbed molecule, far too high. The methods' agreement is therefore also counted without it."}, {"for": ["α-cristobalite SiO₂(101) with 4.9 single silanols per nm²"], "about": "Plane-wave PAW DFT on slabs in the DFT code, with no zero-point terms. A learned potential proposed the structures, r²SCAN+rVV10 converged them, and any other method is a single point on those. This sort of step missed our check against measurements. Against 4 measured apparent activation energies, of silanes with silica's OH and of water with Al–CH₃, with zero-point terms added, r²SCAN+rVV10 was off by 0.27 eV on average (31% of their mean size), and too low in 2. On the same structures the error was 0.26 eV (30%) in HSE06-D3(BJ), 0.28 eV (33%) in rev-vdW-DF2, 0.48 eV (56%) in RPBE. Of 5 differences over 0.3 eV between those cases, r²SCAN+rVV10 had the right sign in 3, and was off by 0.45 eV (55%) on average. One reference was measured in supercritical CO₂, and one is our slope through two measured rates. No barrier of a metal precursor, or on a nitride, was checked. As a rough test of energies, one molecule's ligand exchanges in r²SCAN+rVV10 released this share of a whole cycle's measured heat, which includes the film's condensation: 72% for Al₂O₃. RPBE has no dispersion term, so can put a state that dispersion binds, as it does a large adsorbed molecule, far too high. The methods' agreement is therefore also counted without it. A value “on a cluster” is a hybrid's on the slab, corrected to the named method on a cluster that is cut from it, and so isn't independent of that hybrid's."}], "members": [{"member": "amorphous InGaZnO₄ with 6.9 OH per nm²", "note": "Its own record lists a doubt. In its adsorbed state a bond of the surface's own has already changed. It lies at whichever site of one amorphous patch its own search chose, so a difference from another member can be that of their sites.", "r²SCAN+rVV10": -0.89, "HSE06-D3(BJ)": -0.8, "rev-vdW-DF2": -0.73, "RPBE": -0.2, "ωB97M-V": -0.83}, {"member": "hydroxylated bixbyite In₂O₃(111), with 3.4 bridging OH per nm²", "note": "Its own record lists a doubt.", "r²SCAN+rVV10": -1.16, "HSE06-D3(BJ)": -1.04, "rev-vdW-DF2": -0.96, "RPBE": -0.42, "ωB97M-V": -1.09}, {"member": "hydroxylated monoclinic HfO₂(-111), with 2.3 terminal OH and 2.3 bridging OH per nm²", "note": "Its own record lists a doubt. Its path starts with one bond already parted, for which no saddle was located.", "r²SCAN+rVV10": -1.44, "HSE06-D3(BJ)": -1.33, "rev-vdW-DF2": -1.25, "RPBE": -0.66, "ωB97M-V": -1.41}, {"member": "hydroxylated rutile SnO₂(110), with 4.7 terminal OH and 4.7 bridging OH per nm²", "r²SCAN+rVV10": -0.77, "HSE06-D3(BJ)": -0.73, "rev-vdW-DF2": -0.71, "RPBE": -0.31}, {"member": "hydroxylated wurtzite ZnO(0001), with 5.6 bridging OH per nm²", "note": "Its own record lists a doubt. In its adsorbed state a bond of the surface's own has already changed. Its path starts with one bond already parted, for which no saddle was located.", "r²SCAN+rVV10": -1.44, "HSE06-D3(BJ)": -1.42, "rev-vdW-DF2": -1.31, "RPBE": -0.8, "ωB97M-V": -1.31}, {"member": "hydroxylated β-Ga₂O₃(010), with 5.8 terminal OH and 5.8 bridging OH per nm²", "note": "Its own record lists a doubt.", "r²SCAN+rVV10": -0.93, "HSE06-D3(BJ)": -0.77, "rev-vdW-DF2": -0.72, "RPBE": -0.15, "ωB97M-V": -0.87}, {"member": "α-cristobalite SiO₂(101) with 4.9 single silanols per nm²", "note": "In its adsorbed state a bond of the surface's own has already changed.", "r²SCAN+rVV10": -0.91, "CCSD(T) on a cluster": -0.85, "HSE06-D3(BJ)": -0.9, "rev-vdW-DF2": -0.79, "RPBE": -0.58, "ωB97M-V": -0.84}], "agreement": {"margin": 0.03, "all methods but RPBE and CCSD(T) on a cluster": {"on_each_member's_sign": {"agree": 7, "disagree": 0}, "on_each_pair's_order": {"agree": 15, "disagree": 1, "too_close_to_tell": 5}}, "all methods": {"on_each_member's_sign": {"agree": 7, "disagree": 0}, "on_each_pair's_order": {"agree": 14, "disagree": 5, "too_close_to_tell": 2}}, "HSE06-D3(BJ) against r²SCAN+rVV10": {"on_each_member's_sign": {"agree": 7, "disagree": 0}, "on_each_pair's_order": {"agree": 17, "disagree": 0, "too_close_to_tell": 4}, "mean_difference": 0.0786, "mean_absolute_difference_as_percent_of_the_mean_size": 7.3, "mean_absolute_difference_in_changes_between_members_as_percent_of_their_mean_size": 21.4}, "rev-vdW-DF2 against r²SCAN+rVV10": {"on_each_member's_sign": {"agree": 7, "disagree": 0}, "on_each_pair's_order": {"agree": 15, "disagree": 0, "too_close_to_tell": 6}, "mean_difference": 0.153, "mean_absolute_difference_as_percent_of_the_mean_size": 14.2, "mean_absolute_difference_in_changes_between_members_as_percent_of_their_mean_size": 19.9}, "ωB97M-V against r²SCAN+rVV10": {"on_each_member's_sign": {"agree": 6, "disagree": 0}, "on_each_pair's_order": {"agree": 12, "disagree": 0, "too_close_to_tell": 3}, "mean_difference": 0.07, "mean_absolute_difference_as_percent_of_the_mean_size": 6.2, "mean_absolute_difference_in_changes_between_members_as_percent_of_their_mean_size": 11.8}, "RPBE against r²SCAN+rVV10": {"on_each_member's_sign": {"agree": 7, "disagree": 0}, "on_each_pair's_order": {"agree": 14, "disagree": 4, "too_close_to_tell": 3}, "mean_difference": 0.631, "mean_absolute_difference_as_percent_of_the_mean_size": 58.6, "mean_absolute_difference_in_changes_between_members_as_percent_of_their_mean_size": 62.2}}}, {"quantity": "the reaction energy, in eV", "methods_and_checks": [{"for": ["amorphous InGaZnO₄ with 6.9 OH per nm²", "hydroxylated bixbyite In₂O₃(111), with 3.4 bridging OH per nm²", "hydroxylated monoclinic HfO₂(-111), with 2.3 terminal OH and 2.3 bridging OH per nm²", "hydroxylated rutile SnO₂(110), with 4.7 terminal OH and 4.7 bridging OH per nm²", "hydroxylated wurtzite ZnO(0001), with 5.6 bridging OH per nm²", "hydroxylated β-Ga₂O₃(010), with 5.8 terminal OH and 5.8 bridging OH per nm²"], "about": "Plane-wave PAW DFT on slabs in the DFT code, with no zero-point terms. A learned potential proposed the structures, r²SCAN+rVV10 converged them, and any other method is a single point on those. This sort of step missed our check against measurements. Against 4 measured apparent activation energies, of silanes with silica's OH and of water with Al–CH₃, with zero-point terms added, r²SCAN+rVV10 was off by 0.27 eV on average (31% of their mean size), and too low in 2. On the same structures the error was 0.26 eV (30%) in HSE06-D3(BJ), 0.28 eV (33%) in rev-vdW-DF2, 0.48 eV (56%) in RPBE. Of 5 differences over 0.3 eV between those cases, r²SCAN+rVV10 had the right sign in 3, and was off by 0.45 eV (55%) on average. One reference was measured in supercritical CO₂, and one is our slope through two measured rates. No barrier of a metal precursor, or on a nitride, was checked. As a rough test of energies, one molecule's ligand exchanges in r²SCAN+rVV10 released this share of a whole cycle's measured heat, which includes the film's condensation: 72% for Al₂O₃. RPBE has no dispersion term, so can put a state that dispersion binds, as it does a large adsorbed molecule, far too high. The methods' agreement is therefore also counted without it."}, {"for": ["α-cristobalite SiO₂(101) with 4.9 single silanols per nm²"], "about": "Plane-wave PAW DFT on slabs in the DFT code, with no zero-point terms. A learned potential proposed the structures, r²SCAN+rVV10 converged them, and any other method is a single point on those. This sort of step missed our check against measurements. Against 4 measured apparent activation energies, of silanes with silica's OH and of water with Al–CH₃, with zero-point terms added, r²SCAN+rVV10 was off by 0.27 eV on average (31% of their mean size), and too low in 2. On the same structures the error was 0.26 eV (30%) in HSE06-D3(BJ), 0.28 eV (33%) in rev-vdW-DF2, 0.48 eV (56%) in RPBE. Of 5 differences over 0.3 eV between those cases, r²SCAN+rVV10 had the right sign in 3, and was off by 0.45 eV (55%) on average. One reference was measured in supercritical CO₂, and one is our slope through two measured rates. No barrier of a metal precursor, or on a nitride, was checked. As a rough test of energies, one molecule's ligand exchanges in r²SCAN+rVV10 released this share of a whole cycle's measured heat, which includes the film's condensation: 72% for Al₂O₃. RPBE has no dispersion term, so can put a state that dispersion binds, as it does a large adsorbed molecule, far too high. The methods' agreement is therefore also counted without it. A value “on a cluster” is a hybrid's on the slab, corrected to the named method on a cluster that is cut from it, and so isn't independent of that hybrid's."}], "members": [{"member": "amorphous InGaZnO₄ with 6.9 OH per nm²", "note": "Its own record lists a doubt. It lies at whichever site of one amorphous patch its own search chose, so a difference from another member can be that of their sites.", "r²SCAN+rVV10": -1.24, "HSE06-D3(BJ)": -1.07, "rev-vdW-DF2": -1.15, "RPBE": -1.35, "ωB97M-V": -1.09}, {"member": "hydroxylated bixbyite In₂O₃(111), with 3.4 bridging OH per nm²", "note": "Its own record lists a doubt.", "r²SCAN+rVV10": -1.19, "HSE06-D3(BJ)": -1.1, "rev-vdW-DF2": -1.17, "RPBE": -1.43, "ωB97M-V": -1.11}, {"member": "hydroxylated monoclinic HfO₂(-111), with 2.3 terminal OH and 2.3 bridging OH per nm²", "note": "Its own record lists a doubt.", "r²SCAN+rVV10": -1.64, "HSE06-D3(BJ)": -1.5, "rev-vdW-DF2": -1.55, "RPBE": -1.85, "ωB97M-V": -1.57}, {"member": "hydroxylated rutile SnO₂(110), with 4.7 terminal OH and 4.7 bridging OH per nm²", "r²SCAN+rVV10": -1.41, "HSE06-D3(BJ)": -1.31, "rev-vdW-DF2": -1.32, "RPBE": -1.48}, {"member": "hydroxylated wurtzite ZnO(0001), with 5.6 bridging OH per nm²", "note": "Its own record lists a doubt.", "r²SCAN+rVV10": -1.23, "HSE06-D3(BJ)": -1.13, "rev-vdW-DF2": -1.18, "RPBE": -1.6, "ωB97M-V": -1.16}, {"member": "hydroxylated β-Ga₂O₃(010), with 5.8 terminal OH and 5.8 bridging OH per nm²", "note": "Its own record lists a doubt.", "r²SCAN+rVV10": -1.78, "HSE06-D3(BJ)": -1.62, "rev-vdW-DF2": -1.62, "RPBE": -1.89, "ωB97M-V": -1.72}, {"member": "α-cristobalite SiO₂(101) with 4.9 single silanols per nm²", "r²SCAN+rVV10": -1.19, "HSE06-D3(BJ)": -1.1, "rev-vdW-DF2": -1.1, "RPBE": -1.32, "ωB97M-V": -1.09}], "agreement": {"margin": 0.03, "all methods but RPBE": {"on_each_member's_sign": {"agree": 7, "disagree": 0}, "on_each_pair's_order": {"agree": 15, "disagree": 0, "too_close_to_tell": 6}}, "all methods": {"on_each_member's_sign": {"agree": 7, "disagree": 0}, "on_each_pair's_order": {"agree": 14, "disagree": 2, "too_close_to_tell": 5}}, "HSE06-D3(BJ) against r²SCAN+rVV10": {"on_each_member's_sign": {"agree": 7, "disagree": 0}, "on_each_pair's_order": {"agree": 15, "disagree": 0, "too_close_to_tell": 6}, "mean_difference": 0.121, "mean_absolute_difference_as_percent_of_the_mean_size": 8.8, "mean_absolute_difference_in_changes_between_members_as_percent_of_their_mean_size": 14.7}, "rev-vdW-DF2 against r²SCAN+rVV10": {"on_each_member's_sign": {"agree": 7, "disagree": 0}, "on_each_pair's_order": {"agree": 17, "disagree": 0, "too_close_to_tell": 4}, "mean_difference": 0.0843, "mean_absolute_difference_as_percent_of_the_mean_size": 6.1, "mean_absolute_difference_in_changes_between_members_as_percent_of_their_mean_size": 17.5}, "ωB97M-V against r²SCAN+rVV10": {"on_each_member's_sign": {"agree": 6, "disagree": 0}, "on_each_pair's_order": {"agree": 11, "disagree": 0, "too_close_to_tell": 4}, "mean_difference": 0.0883, "mean_absolute_difference_as_percent_of_the_mean_size": 6.4, "mean_absolute_difference_in_changes_between_members_as_percent_of_their_mean_size": 12.8}, "RPBE against r²SCAN+rVV10": {"on_each_member's_sign": {"agree": 7, "disagree": 0}, "on_each_pair's_order": {"agree": 16, "disagree": 2, "too_close_to_tell": 3}, "mean_difference": -0.177, "mean_absolute_difference_as_percent_of_the_mean_size": 12.8, "mean_absolute_difference_in_changes_between_members_as_percent_of_their_mean_size": 44.2}}}]}